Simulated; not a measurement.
{"formula": "Ba2FeSe3", "space_group": "Pnma", "property": "orbital make-up of the electronic states", "method": {"name": "r²SCAN+rVV10, with Löwdin's projections of the states", "program": "our DFT code", "known_error": "In our tests on 61 crystals, our DFT code and VASP agreed within 0.05 eV on a centre and 1 point on a share nine times in ten, but another choice of orbitals often changes a share by 10 to 60% of itself, and typically moves a centre by 0.1 eV, or by 0.3 for an early metal's d and 0.7 for a metal's p."}, "notes": ["Our DFT code projects the states on free atoms' orbitals, made orthogonal by Löwdin's method, and our own script averages over energy, so counts and shares are approximate.", "A shell's centre is the mean energy of the middle 80% of its filled states, over all its element's atoms, and its marks are the means around their 10% and 90% points. Its count includes its share of the bonds, so a formally empty shell has one too.", "Energies are from the valence-band top, and states are counted down to −12 eV, or −17 for Ba 5p and Se 4p. A shell may have gaps between its marks, so its centre is a mean and needn't be a level. Weight in a distant band can pull a mark far out, and the centre too.", "The shares of the highest filled and the lowest empty state are means over any states that are degenerate with them. Those within 0.3 eV can differ, since a flatter band nearby can outweigh that state.", "The rest of the states lies in shells that aren't named, such as most elements' outer s, or in no orbital, as between the atoms. Most metals' empty p shells aren't projected on, so their neighbours' counts and shares take in part of that weight.", "The empty d shell of Ba is projected on for the shares, and not for the counts.", "The d shell of Ba is wide enough to take in part of the neighbours' states, so its weight in the filled states can be too high.", "These states are calculated without spin–orbit coupling, which would split Ba 5p and Se 4p.", "The remaining notes are on the crystal's structure and ground state.", "r²SCAN's large moments can open a gap in a chalcogenide or pnictide of Fe, Co or Ni that is really a metal, as FeSe is, though a real gap may also be over twice as wide.", "r²SCAN+rVV10 can choose the wrong magnetic order, or give one to a crystal that really has none."], "values": {"filled_shells": {"Ba 5p": {"electrons_per_atom": 6.0, "centre_eV": -13.29, "lower_mark_eV": -14.0, "upper_mark_eV": -12.2}, "Fe 3d": {"electrons_per_atom": 6.4, "centre_eV": -3.23, "lower_mark_eV": -4.6, "upper_mark_eV": -0.6}, "Se 4p": {"electrons_per_atom": 5.3, "centre_eV": -2.72, "lower_mark_eV": -4.5, "upper_mark_eV": -1.4}}, "shares_within_0.3_eV_of_the_valence_band_top_percent": {"Fe 3d": 74, "Se 4p": 16, "Ba 5d": 6, "the rest": 4}, "shares_within_0.3_eV_of_the_conduction_band_bottom_percent": {"Fe 3d": 71, "Se 4p": 13, "Ba 5d": 11, "the rest": 5}, "shares_of_the_highest_filled_state_percent": {"Fe 3d": 70, "Se 4p": 22, "Ba 5d": 4, "the rest": 5}, "shares_of_the_lowest_empty_state_percent": {"Fe 3d": 78, "Se 4p": 8, "Ba 5d": 8, "the rest": 6}}, "structure": {"cell": {"a": 12.573, "b": 4.394, "c": 12.773}, "sites": [["Ba", "4c", 0.0108, 0.25, 0.1754], ["Ba", "4c", 0.1758, 0.25, 0.5198], ["Fe", "4c", 0.2561, 0.25, 0.802], ["Se", "4c", 0.1327, 0.25, 0.9478], ["Se", "4c", 0.2733, 0.25, 0.2127], ["Se", "4c", 0.4419, 0.25, 0.8613]], "relaxed_in": "r²SCAN+rVV10", "starting_structure": "a calculated one from the Open Quantum Materials Database"}, "ground_state": {"method": "r²SCAN+rVV10", "program": "our DFT code", "energy_above_hull_meV_per_atom": 15, "magnetic_order": "antiferromagnetic"}, "notes_on_the_results": {"notes": ["The highest energy at which Ba 5p holds most of the states is −12.89 eV, with no empty range between that and the next filled states.", "The remaining notes are on the crystal's structure and ground state.", "An estimate puts this formula's other structure higher. It rests on a stored DFT result in our DFT code's r²SCAN, shifted by a fit to the scale of our DFT code's r²SCAN+rVV10. Only the shift depends on a structure that a learned potential relaxed."]}, "run_times": {"this_property": ["Our DFT code, r²SCAN+rVV10 single point with density of states, 2 runs (48 atoms, 36 k-points, 175-point k-mesh for the density of states, spin-polarised): 11 to 12 min each on 16 vCPUs (AMD EPYC).", "Of these, the runs added for the analysis of the shells (methods run: r²SCAN+rVV10) used 3.3 vCPU-hours.", "Of these, the runs added for the analysis of the band edges (methods run: r²SCAN+rVV10) used 2.8 vCPU-hours.", "A calculation may also rest on runs that weren't added for it."]}}